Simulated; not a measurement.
{"subject": "Diffusion of one Zr adatom at a B step (with a triangular microfacet) of Ti(0001)", "series": ["Adatoms at a B step (with a triangular microfacet) of Ti(0001), in which the adatom changes", "Zr adatoms at a B step (with a triangular microfacet) of metals' close-packed faces, in which the substrate's metal changes"], "substrate": "The cell has Ti₁₀₈ and one adatom, in 8.70 × 20.62 Å at 90°, and is 25.3 Å high. It was cut from the hcp crystal (a = 2.901 Å in PBEsol, and r²SCAN+rVV10's c/a of 1.580), with close-packed rows along x, and its lowest 54 atoms are held. The slab is the vicinal (1 0 -1 8) face, whose straight steps have no kinks and lie only four or five rows apart. In PBEsol the slab's moments of over 0.3 μB are of both signs. The clean slab was relaxed in each semilocal method, also from one random shake, which found nothing lower by over 0.02 eV. No other reconstruction was tried, whatever the real face does.", "method": {"PBEsol": "Plane-wave PAW in the DFT code, with a cutoff of 420 eV (the middle of a smooth one), 4 × 2 k-points shifted off Γ, Gaussian smearing of 0.15 eV extrapolated to zero, and a dipole correction. Spin is collinear, with a free moment. Each site and saddle is converged to 0.03 eV/Å on DFT's own forces, and each saddle's DFT curvature along its path is negative or nearly zero, unless a doubt says otherwise. Forces had an SCF tolerance of 1e-6 eV an atom, which is looser than the default. Each energy had the default, and the program's search for lower electronic states. In a magnetic slab that search keeps the order of the slab's moments.", "r²SCAN+rVV10": "Converged in the same way at its own lattice constant (+0.9%), with a cutoff of 450 eV. It had a search of its own, from PBEsol's paths.", "RPBE": "Converged in the same way at its own lattice constant (+2.3%), with a cutoff of 420 eV. It had a search of its own, from PBEsol's paths.", "search": "The learned potential PET-MAD-S v1.6.0, corrected to this case's 51 PBEsol points, proposed the structures. From 21 unlike places it found 6 sites and traced 3 paths between sites, and 1 exchange with one surface atom, of which DFT followed the lowest if it came within about 0.6 eV of the hops. Every energy here is DFT's, but which sites a saddle joins, and the stability of each point in other directions, rest on that corrected potential.", "left_out": "The energies have no zero-point or thermal part, and no spin–orbit coupling. The cell is neutral, and the surface has no defects but those named."}, "known_errors": ["Against 5 measured barriers along steps, r²SCAN+rVV10's median error is 35% (0.27 eV), and against 10 measured Ehrlich–Schwoebel barriers it is 0.15 eV (120% of their mean size), with 0.68 eV the worst. PBEsol's are 39% and 136%, and RPBE's 30% and 98%. Always guessing the median measured value would err by 18% and 0.05 eV (44%), so both miss our marks. It was noticed afterwards that one measured descent probably counts from a trap at the step's brink. Counted so, r²SCAN+rVV10's median error falls to 0.10 eV (85%), which still misses. Real steps have kinks, at which descent can be easier. On flat faces, mostly of metals, r²SCAN+rVV10's barriers have a median error of 26% against 87 measurements, which misses our mark of 20%.", "Against 26 measured adsorption energies of metal atoms, nearly all on metals, r²SCAN+rVV10's median error is 26% (0.53 eV; always guessing the measured median gives 15%), and it binds too strongly in 21. That misses our mark of 10%.", "A harder search from other starts, begun on another potential, was made for 7 random cases of this sort (1 slower one had not ended, and may do worse). It changed none of 27 barriers by over 0.03 eV, and 1 more had a value in only one of the searches. Rearranged structures are only met by chance, and it met one over 0.1 eV below the usual search's lowest in none of those cases.", "In 4 random cases at steps, one more layer with a finer k-mesh and more vacuum changed barriers by a mean of 0.02 eV (4% of their mean size) and at most 0.05 eV, and adsorption energies by a mean of 0.01 eV (1% or less of their mean size) and at most 0.01 eV. It changed one case's Ehrlich–Schwoebel barriers by more, from +0.09 to -0.06 eV by a hop, and from -0.07 to -0.16 by exchange. Wider terraces weren't tried. "], "meanings": "An adsorption energy is from the clean slab and the free atom, and is negative where the atom binds. The terrace's hop runs along the step, between the first and second rows behind the edge's own. A barrier for descending counts from the lowest site at the brink, or from the terrace's if the brink has none. An Ehrlich–Schwoebel barrier is the descent's saddle less that of the terrace's hop. In an exchange the adatom takes the place of an atom of the edge, and pushes it out to the step's foot. Exchange on the terrace and along the foot isn't covered, though on some (100) faces it is the terrace's easier move.", "energies_eV": {"barrier for hopping on the terrace": {"PBEsol": 0.077, "RPBE": 0.043}, "barrier for hopping along the step's foot": {"PBEsol": 0.404, "r²SCAN+rVV10": 0.267, "RPBE": 0.269}, "barrier for descending by a hop": {"PBEsol": 1.49, "r²SCAN+rVV10": 1.392, "RPBE": 1.529}, "Ehrlich–Schwoebel barrier, by a hop": {"PBEsol": 1.409, "RPBE": 1.392}, "barrier for descending by exchange": {"PBEsol": 0.35, "r²SCAN+rVV10": 0.538, "RPBE": 0.458}, "Ehrlich–Schwoebel barrier, by exchange": {"PBEsol": 0.269, "RPBE": 0.321}, "energy at the step's foot, from the terrace": {"PBEsol": -0.976}, "adsorption energy at the step's foot": {"PBEsol": -6.975, "r²SCAN+rVV10": -6.023, "RPBE": -5.687}}, "not_found": ["r²SCAN+rVV10 has no barrier for hopping on the terrace, as its search found no stable site or no path for that."], "agreement_between_methods": ["The barrier for hopping along the step's foot spans 0.137 eV among these 3 methods, or 44% of their mean size.", "The adsorption energy at the step's foot spans 1.288 eV among these 3 methods, or 21% of their mean size.", "Of descent by a hop and descent by exchange, descent by exchange is lower in PBEsol, r²SCAN+rVV10 and RPBE.", "They agree on the sign of each energy that more than one of them gives."], "rates_per_second": {"about": "At 25, 100, 250 and 400 °C, for crossing one copy of that saddle from the site that its barrier counts from, by transition-state theory with no tunnelling or recrossing. Every method takes PBEsol's prefactors, which treat the adatom alone, on a held slab, as a quantum harmonic oscillator. The prefactors haven't been checked against measurements, and an error of 0.1 eV in a barrier changes a rate 49-fold at 25 °C and 5.6-fold at 400 °C.", "hopping on the terrace": {"prefactor": "1.1e12, 1.1e12, 1.1e12, 1.1e12 (from vibrations of 1.3, 1.4 and 4.9 THz at the site, and 1.7 and 5.0 THz across the saddle)", "note": "The barrier is under 3 kT from 25 °C in PBEsol and RPBE. The motion is then no longer by separate hops, and the rate is only a scale.", "PBEsol": "5.3e10, 9.7e10, 1.9e11, 2.8e11", "RPBE": "2.0e11, 2.8e11, 4.1e11, 5.1e11", "fastest_over_slowest": "3.8, 2.9, 2.1, 1.8"}, "hopping along the step's foot": {"prefactor": "1.9e12, 1.9e12, 1.9e12, 1.9e12 (from vibrations of 1.6, 3.4 and 5.1 THz at the site, and 3.0 and 4.7 THz across the saddle)", "PBEsol": "2.9e5, 6.7e6, 2.5e8, 1.8e9", "r²SCAN+rVV10": "5.9e7, 4.8e8, 5.1e9, 1.9e10", "RPBE": "5.5e7, 4.5e8, 4.9e9, 1.9e10", "fastest_over_slowest": "2.1e2, 71, 21, 11"}, "descending by a hop": {"prefactor": "1.7e12, 1.7e12, 1.7e12, 1.7e12 (from vibrations of 1.7, 1.8 and 5.0 THz at the site, and 2.1 and 4.3 THz across the saddle)", "PBEsol": "1.1e-13, 1.3e-8, 7.4e-3, 1.2e1", "r²SCAN+rVV10": "4.9e-12, 2.6e-7, 6.5e-2, 6.3e1", "RPBE": "2.4e-14, 3.7e-9, 3.1e-3, 5.9e0", "fastest_over_slowest": "2.1e2, 71, 21, 11"}, "descending by exchange": {"prefactor": "1.1e12, 1.1e12, 1.1e12, 1.1e12 (assumed to be that for hopping on the terrace, so these rates may be tenfold off or more)", "PBEsol": "1.3e6, 2.0e7, 4.5e8, 2.5e9", "r²SCAN+rVV10": "8.5e2, 5.7e4, 7.0e6, 9.9e7", "RPBE": "1.9e4, 6.9e5, 4.1e7, 3.9e8", "fastest_over_slowest": "1.5e3, 3.5e2, 65, 26"}}, "sites_and_saddles_in_PBEsol": {"terrace site": {"nearest_neighbours_A": "1 Ti at 2.36", "distance_beyond_the_edge's_row_A": -4.62, "height_over_the_edge's_row_A": 2.09, "most_displaced_atom_of_the_slab": "Ti, by 0.40 Å", "adatom's_Hirshfeld_moment_muB_along_the_top_layer's": -0.02, "change_in_the_work_function_eV": -0.26, "atoms_around_the_adatom_A": "Zr 0.00 0.00 0.00; Ti 0.00 0.00 -2.36; Ti -1.40 2.34 -1.43; Ti 1.40 2.34 -1.43; Ti -2.74 -0.06 -1.86; Ti 2.74 -0.06 -1.86; Ti -1.40 -2.57 -2.40; Ti 1.40 -2.57 -2.40"}, "saddle on the terrace": {"energy_over_the_terrace_site_eV": 0.077, "nearest_neighbours_A": "2 Ti at 2.63, 1 Ti at 3.07, 1 Ti at 3.09", "distance_beyond_the_edge's_row_A": -3.77, "height_over_the_edge's_row_A": 2.16, "most_displaced_atom_of_the_slab": "Ti, by 0.23 Å", "adatom's_Hirshfeld_moment_muB_along_the_top_layer's": -0.11, "change_in_the_work_function_eV": -0.29, "adatom's_rough_share_of_the_motion_along_the_path": 0.84, "atoms_around_the_adatom_A": "Zr 0.00 0.00 0.00; Ti -0.67 -0.79 -2.42; Ti 0.73 1.67 -1.90; Ti 2.05 -0.78 -2.16; Ti -2.07 1.59 -1.65; Ti -3.51 -0.83 -2.13"}, "site at the brink": {"energy_over_the_terrace_site_eV": -0.004, "nearest_neighbours_A": "1 Ti at 2.39", "distance_beyond_the_edge's_row_A": -1.99, "height_over_the_edge's_row_A": 2.02, "most_displaced_atom_of_the_slab": "Ti, by 0.46 Å", "adatom's_Hirshfeld_moment_muB_along_the_top_layer's": 0.08, "change_in_the_work_function_eV": -0.28, "atoms_around_the_adatom_A": "Zr 0.00 0.00 0.00; Ti 0.00 -0.11 -2.38; Ti 1.34 2.25 -1.44; Ti -1.34 2.25 -1.44; Ti 2.76 -0.02 -1.81; Ti -2.76 -0.02 -1.81; Ti 1.40 -2.62 -2.40; Ti -1.40 -2.62 -2.40"}, "saddle of the descent by a hop": {"energy_over_the_terrace_site_eV": 1.486, "nearest_neighbours_A": "1 Ti at 2.39, 1 Ti at 2.62", "distance_beyond_the_edge's_row_A": 0.52, "height_over_the_edge's_row_A": 1.42, "most_displaced_atom_of_the_slab": "Ti, by 0.64 Å", "adatom's_Hirshfeld_moment_muB_along_the_top_layer's": -0.11, "change_in_the_work_function_eV": -0.19, "adatom's_rough_share_of_the_motion_along_the_path": 0.8, "atoms_around_the_adatom_A": "Zr 0.00 0.00 0.00; Ti -1.26 -0.37 -2.00; Ti 2.19 -0.08 -1.45; Ti 0.59 -2.40 -1.81; Ti 0.63 0.85 -3.37; Ti -2.22 -2.84 -1.87; Ti -3.80 0.05 -1.46"}, "saddle of the descent by exchange": {"energy_over_the_terrace_site_eV": 0.346, "nearest_neighbours_A": "1 Ti at 2.62, 1 Ti at 2.66, 1 Ti at 2.86, 1 Ti at 3.07", "distance_beyond_the_edge's_row_A": -1.23, "height_over_the_edge's_row_A": 1.89, "most_displaced_atom_of_the_slab": "Ti, by 0.41 Å", "adatom's_Hirshfeld_moment_muB_along_the_top_layer's": 0.08, "change_in_the_work_function_eV": -0.24, "adatom's_rough_share_of_the_motion_along_the_path": 0.52, "atoms_around_the_adatom_A": "Zr 0.00 0.00 0.00; Ti -0.37 2.02 -1.62; Ti 1.10 -0.98 -2.21; Ti -1.79 -0.93 -2.03; Ti 2.23 1.46 -1.51; Ti -3.06 1.46 -1.48; Ti -0.38 0.36 -3.94"}, "site at the step's foot": {"energy_over_the_terrace_site_eV": -0.976, "nearest_neighbours_A": "1 Ti at 2.53, 1 Ti at 2.65, 1 Ti at 2.90, 1 Ti at 2.92", "distance_beyond_the_edge's_row_A": 2.33, "height_over_the_edge's_row_A": -0.06, "most_displaced_atom_of_the_slab": "Ti, by 0.45 Å", "adatom's_Hirshfeld_moment_muB_along_the_top_layer's": 0.0, "change_in_the_work_function_eV": -0.05, "atoms_around_the_adatom_A": "Zr 0.00 0.00 0.00; Ti -0.03 1.44 -2.08; Ti -0.03 -2.63 -0.34; Ti 1.36 -1.15 -2.29; Ti -1.41 -1.15 -2.28; Ti 2.77 1.13 -1.66; Ti -2.83 1.13 -1.66; Ti 2.83 -2.24 -0.39; Ti -2.90 -2.25 -0.40; Ti 1.42 3.77 -1.15"}, "saddle along the step's foot": {"energy_over_the_terrace_site_eV": -0.572, "nearest_neighbours_A": "1 Ti at 2.74, 1 Ti at 2.75, 1 Ti at 2.81, 2 Ti at 2.95", "distance_beyond_the_edge's_row_A": 2.5, "height_over_the_edge's_row_A": 0.07, "most_displaced_atom_of_the_slab": "Ti, by 0.22 Å", "adatom's_Hirshfeld_moment_muB_along_the_top_layer's": -0.23, "change_in_the_work_function_eV": -0.07, "adatom's_rough_share_of_the_motion_along_the_path": 0.74, "atoms_around_the_adatom_A": "Zr 0.00 0.00 0.00; Ti -1.40 1.11 -2.08; Ti 1.40 1.11 -2.08; Ti 0.00 -1.29 -2.49; Ti -1.40 -2.54 -0.54; Ti 1.40 -2.54 -0.54; Ti 0.00 3.55 -1.30; Ti -2.93 -1.34 -2.46; Ti 2.93 -1.34 -2.46"}}, "clean_surface": {"work_function_eV": {"PBEsol": 4.04, "r²SCAN+rVV10": 3.88, "RPBE": 3.73}, "largest_Hirshfeld_moment_of_an_atom_muB": {"PBEsol": 0.6, "r²SCAN+rVV10": 1.8, "RPBE": 1.23}}, "free_atom": {"moment_muB": {"PBEsol": 4.0, "r²SCAN+rVV10": 4.0, "RPBE": 2.0}, "note": "Each is that method's lowest state, while the real atom has 2 unpaired electrons (by ASE's table)."}, "run_times": ["r²SCAN+rVV10 relaxation of a bulk metal in the DFT code (2 atoms): 12 s on 8 vCPUs (AMD EPYC).", "r²SCAN+rVV10 relaxation of a clean slab (108 atoms): 9,922 s on 16 vCPUs (AMD EPYC).", "PBEsol relaxation of a bulk metal in the DFT code (2 atoms): 9 s on 8 vCPUs (AMD EPYC).", "PBEsol relaxation of a clean slab, 2 runs (108 atoms): 1,695 to 2,604 s each on 16 vCPUs (AMD EPYC, Intel Xeon).", "search for sites and paths on the learned potential PET-MAD-S v1.6.0 (109 atoms): 443 s on 8 vCPUs (Intel Xeon).", "PBEsol single points that steer the search in the DFT code, 12 runs (109 atoms): 56 to 124 s each on one H100.", "search for sites and paths on the learned potential PET-MAD-S v1.6.0, corrected to the DFT points so far, 12 runs (109 atoms): 258 to 1,158 s each on 8 vCPUs (AMD EPYC, Intel Xeon).", "PBEsol points that settle a minimum, and its search for lower states, in the DFT code, 5 runs (109 atoms): 97 to 231 s each on one H100.", "PBEsol points that settle a saddle, and its search for lower states, in the DFT code, 5 runs (109 atoms): 124 to 197 s each on one H100.", "PBEsol single point of a clean slab, with the search for lower states, in the DFT code (108 atoms): 4,026 s on 16 vCPUs (Intel Xeon 6975P-C).", "PBEsol states of a free atom in the DFT code (1 atoms): 100 s on 8 vCPUs (AMD EPYC).", "PBEsol single points for the adatom's vibrations in the DFT code, 6 runs (109 atoms): 62 to 96 s each on one H100.", "r²SCAN+rVV10 single point of a clean slab, with the search for lower states, in the DFT code (108 atoms): 2,130 s on 16 vCPUs (AMD EPYC).", "r²SCAN+rVV10 states of a free atom in the DFT code (1 atoms): 291 s on 8 vCPUs (AMD EPYC).", "r²SCAN+rVV10 points that settle a minimum, and its search for lower states, in the DFT code, 4 runs (109 atoms): 128 to 446 s each on one H100.", "r²SCAN+rVV10 points that settle a saddle, and its search for lower states, in the DFT code, 8 runs (109 atoms): 162 to 379 s each on one H100.", "r²SCAN+rVV10 single points that steer the search in the DFT code, 5 runs (109 atoms): 62 to 177 s each on one H100.", "RPBE relaxation of a bulk metal in the DFT code (2 atoms): 9 s on 8 vCPUs (AMD EPYC).", "RPBE relaxation of a clean slab, 2 runs (108 atoms): 930 to 3,519 s each on 16 vCPUs (Intel Xeon).", "RPBE single point of a clean slab, with the search for lower states, in the DFT code (108 atoms): 2,625 s on 16 vCPUs (AMD EPYC 9755).", "RPBE states of a free atom in the DFT code (1 atoms): 22 s on 8 vCPUs (AMD EPYC).", "RPBE points that settle a minimum, and its search for lower states, in the DFT code, 4 runs (109 atoms): 76 to 107 s each on one H100.", "RPBE points that settle a saddle, and its search for lower states, in the DFT code, 6 runs (109 atoms): 98 to 177 s each on one H100.", "RPBE single points that steer the search in the DFT code, 3 runs (109 atoms): 55 to 96 s each on one H100."]}